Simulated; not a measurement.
{"material": "ZnS₀.₁₈₇₅Te₀.₈₁₂₅/AlAs₀.₅₆₂₅Sb₀.₄₃₇₅ on InP(110)", "family": "junctions between semiconductors of different families", "design": {"substrate": "InP", "face": "110", "first": "ZnS0.1875Te0.8125", "second": "AlAs0.5625Sb0.4375"}, "junction": "ZnS₀.₁₈₇₅Te₀.₈₁₂₅/AlAs₀.₅₆₂₅Sb₀.₄₃₇₅ on InP(110)", "substrate": "InP", "face": "110", "method": "VASP. Each layer is strained to the substrate's lattice and relaxed in r²SCAN+rVV10. Its band edges are HSE06's, plus the shift that spin–orbit coupling gives the valence edge in r²SCAN. A superlattice of the two, relaxed in r²SCAN, lines them up. An alloy's conduction edge is the centre of its lowest unfolded valley. Its valence edge comes from the centre of its cell's three top levels, split again by the standard three-band formula, with its parents' calculated splitting under this strain and the cell's own strength of spin–orbit coupling.", "check_against_measurements": {"summary": "Against 14 measured junctions between families, the barrier for holes missed by 0.38 eV on average and by up to 0.75. Ten have germanium or its tin alloy as one side, six of them from one laboratory, and all ten steps came out too large in size. Only two join a III–V to a II–VI, and both came out about 0.2 eV too small. The other two, with silicon and copper chloride, came out 0.6 eV too small, and silicon-rich layers were left out of these rules after that was seen. Ten were measured on (001), where the offset depends on the interface's make-up, and all were calculated on (110). Barriers for electrons missed by 0.34 on average, their changes were no better than predicting none, and the gaps weren't scored.", "properties": {"barrier for holes": {"bar": "missed, with values 0.38 eV off on average against a bar of 0.34, though its error in a change is 0.17 where predicting no change has 0.49", "least_change_taken_as_resolved": "0.65 eV"}}, "failed": {"barrier for electrons": "an error in a change of 0.34 eV, against a bar of 0.17 and 0.33 for predicting no change"}}, "limits": "The atoms are at rest and the interfaces abrupt. Each layer is taken as coherent and uniform, whether or not it could be grown so. This method's gaps are mostly too small, by up to about 0.3 eV in cubic III–V compounds, 0.5 in cubic II–VI ones and 0.9 in ZnO, so it can close a narrow gap that is really open. Real interfaces between families mix and dope each other, which is left out. Against the centre of the top levels in cells of 256 atoms, in r²SCAN without spin–orbit coupling, an alloy's valence edge was mostly within 0.04 eV, but up to 0.12 too low in alloys of very unlike anions, whose highest, partly localised level lay up to 0.18 above it. The small cell also mixes the valleys, so the conduction edge can lie 0.3 eV above the cell's lowest level, and is then uncertain by about 0.1.", "definition": "A barrier is the step in energy that a carrier meets in passing from the first layer into the second, as the mean of the superlattice's two interfaces. For electrons it is the second layer's conduction edge less the first's, and for holes the first layer's valence edge less the second's.", "barriers_eV": {"HSE06": {"electrons": -0.145, "holes": -0.243}, "HSE06 with spin–orbit coupling": {"electrons": -0.145, "holes": -0.171}}, "alignment_as_calculated": "of type I, with both carriers in the second layer, though its smaller barrier is near enough to zero for the method's error to change the type", "first_layer": {"material": "ZnS0.1875Te0.8125", "cell": "one special quasirandom structure of 32 atoms", "unstrained_a_by_Vegards_law_A": 5.953, "mean_strain_in_plane_percent": -1.14, "strain_along_growth_axis_percent": 0.87, "mean_tensile_stress_in_plane_GPa": -1.2, "mean_bond_lengths_A": {"Zn–S": 2.374, "Zn–Te": 2.615}, "band_gap_eV": {"HSE06": 2.104, "HSE06 with spin–orbit coupling": 1.881}, "HSE06_valleys_above_conduction_edge_eV": {"Γ": [0.0], "L": [0.74, 0.74, 0.57, 0.57], "X": [0.9, 0.91, 0.69], "Δ": [0.9, 0.9, 0.74]}, "splitting_of_top_two_valence_bands_from_its_parents_under_this_strain_eV": 0.079, "small_cells_own_highest_level_above_the_valence_edge_eV": 0.02, "structure_before_relaxing": {"cell_A": [[8.323, 0.0, 0.0], [0.0, 11.77, 0.0], [0.0, 0.0, 8.477]], "symbols": ["Zn", "S", "Zn", "S", "Zn", "Te", "Zn", "Te", "Zn", "S", "Zn", "Te", "Zn", "Te", "Zn", "Te", "Zn", "Te", "Zn", "Te", "Zn", "Te", "Zn", "Te", "Zn", "Te", "Zn", "Te", "Zn", "Te", "Zn", "Te"], "positions_A": [[0.0, 0.0, 1.06], [0.0, 1.471, 3.179], [2.081, 2.942, 3.179], [2.081, 4.414, 1.06], [0.0, 0.0, 5.298], [0.0, 1.471, 7.417], [2.081, 2.942, 7.417], [2.081, 4.414, 5.298], [0.0, 5.885, 1.06], [0.0, 7.356, 3.179], [2.081, 8.828, 3.179], [2.081, 10.299, 1.06], [0.0, 5.885, 5.298], [0.0, 7.356, 7.417], [2.081, 8.828, 7.417], [2.081, 10.299, 5.298], [4.161, 0.0, 1.06], [4.161, 1.471, 3.179], [6.242, 2.942, 3.179], [6.242, 4.414, 1.06], [4.161, 0.0, 5.298], [4.161, 1.471, 7.417], [6.242, 2.942, 7.417], [6.242, 4.414, 5.298], [4.161, 5.885, 1.06], [4.161, 7.356, 3.179], [6.242, 8.828, 3.179], [6.242, 10.299, 1.06], [4.161, 5.885, 5.298], [4.161, 7.356, 7.417], [6.242, 8.828, 7.417], [6.242, 10.299, 5.298]]}, "structure_after_relaxing": {"cell_A": [[8.323, 0.0, 0.0], [0.0, 11.77, 0.0], [0.0, 0.0, 8.492]], "symbols": ["Zn", "S", "Zn", "S", "Zn", "Te", "Zn", "Te", "Zn", "S", "Zn", "Te", "Zn", "Te", "Zn", "Te", "Zn", "Te", "Zn", "Te", "Zn", "Te", "Zn", "Te", "Zn", "Te", "Zn", "Te", "Zn", "Te", "Zn", "Te"], "positions_A": [[0.01, 0.159, 1.225], [0.041, 1.518, 3.155], [1.935, 2.968, 3.037], [2.01, 4.41, 1.129], [0.025, 0.179, 5.13], [0.034, 1.486, 7.447], [2.042, 3.13, 7.615], [2.025, 4.384, 5.272], [0.138, 5.884, 1.213], [0.029, 7.299, 3.145], [1.926, 8.694, 3.179], [2.029, 10.288, 1.114], [0.019, 6.026, 5.13], [0.018, 7.278, 7.45], [2.048, 8.867, 7.432], [2.023, 10.282, 5.251], [4.169, -0.025, 1.084], [4.133, 1.516, 3.161], [6.403, 2.815, 3.172], [6.278, 4.414, 1.118], [4.136, 0.01, 5.284], [4.129, 1.513, 7.454], [6.273, 3.0, 7.436], [6.298, 4.406, 5.247], [3.984, 5.717, 1.098], [4.143, 7.312, 3.154], [6.409, 8.662, 3.164], [6.307, 10.289, 1.119], [4.147, 5.856, 5.289], [4.141, 7.302, 7.468], [6.274, 8.846, 7.447], [6.293, 10.292, 5.251]]}}, "second_layer": {"material": "AlAs0.5625Sb0.4375", "cell": "one special quasirandom structure of 32 atoms", "unstrained_a_by_Vegards_law_A": 5.884, "mean_strain_in_plane_percent": 0.02, "strain_along_growth_axis_percent": 0.01, "mean_tensile_stress_in_plane_GPa": 0.1, "mean_bond_lengths_A": {"Al–As": 2.483, "Al–Sb": 2.639}, "band_gap_eV": {"HSE06": 1.716, "HSE06 with spin–orbit coupling": 1.565}, "HSE06_valleys_above_conduction_edge_eV": {"X": [0.05, 0.05, 0.0], "Δ": [0.15, 0.15, 0.09], "Γ": [0.5], "L": [0.5, 0.51, 0.51, 0.52]}, "splitting_of_top_two_valence_bands_from_its_parents_under_this_strain_eV": 0.001, "small_cells_own_highest_level_above_the_valence_edge_eV": 0.078, "structure_before_relaxing": {"cell_A": [[8.323, 0.0, 0.0], [0.0, 11.77, 0.0], [0.0, 0.0, 8.32]], "symbols": ["Al", "As", "Al", "As", "Al", "Sb", "Al", "As", "Al", "As", "Al", "As", "Al", "Sb", "Al", "Sb", "Al", "As", "Al", "As", "Al", "As", "Al", "Sb", "Al", "As", "Al", "Sb", "Al", "Sb", "Al", "Sb"], "positions_A": [[0.0, 0.0, 1.04], [0.0, 1.471, 3.12], [2.081, 2.942, 3.12], [2.081, 4.414, 1.04], [0.0, 0.0, 5.2], [0.0, 1.471, 7.28], [2.081, 2.942, 7.28], [2.081, 4.414, 5.2], [0.0, 5.885, 1.04], [0.0, 7.356, 3.12], [2.081, 8.828, 3.12], [2.081, 10.299, 1.04], [0.0, 5.885, 5.2], [0.0, 7.356, 7.28], [2.081, 8.828, 7.28], [2.081, 10.299, 5.2], [4.161, 0.0, 1.04], [4.161, 1.471, 3.12], [6.242, 2.942, 3.12], [6.242, 4.414, 1.04], [4.161, 0.0, 5.2], [4.161, 1.471, 7.28], [6.242, 2.942, 7.28], [6.242, 4.414, 5.2], [4.161, 5.885, 1.04], [4.161, 7.356, 3.12], [6.242, 8.828, 3.12], [6.242, 10.299, 1.04], [4.161, 5.885, 5.2], [4.161, 7.356, 7.28], [6.242, 8.828, 7.28], [6.242, 10.299, 5.2]]}, "structure_after_relaxing": {"cell_A": [[8.323, 0.0, 0.0], [0.0, 11.77, 0.0], [0.0, 0.0, 8.322]], "symbols": ["Al", "As", "Al", "As", "Al", "Sb", "Al", "As", "Al", "As", "Al", "As", "Al", "Sb", "Al", "Sb", "Al", "As", "Al", "As", "Al", "As", "Al", "Sb", "Al", "As", "Al", "Sb", "Al", "Sb", "Al", "Sb"], "positions_A": [[0.116, 0.001, 1.158], [0.036, 1.544, 3.073], [2.091, 2.948, 3.108], [2.096, 4.383, 1.086], [0.002, 0.119, 5.071], [0.024, 1.521, 7.314], [2.167, 3.067, 7.287], [2.1, 4.373, 5.148], [0.007, 5.749, 1.137], [0.039, 7.293, 3.079], [2.097, 8.739, 3.016], [2.107, 10.331, 1.116], [0.124, 5.853, 5.093], [0.044, 7.294, 7.31], [2.081, 8.949, 7.411], [2.1, 10.322, 5.155], [4.053, 0.09, 1.067], [4.129, 1.532, 3.088], [6.237, 2.848, 3.016], [6.225, 4.39, 1.102], [4.152, 0.202, 5.187], [4.118, 1.531, 7.324], [6.136, 2.968, 7.408], [6.23, 4.388, 5.165], [4.154, 5.77, 1.154], [4.124, 7.298, 3.078], [6.229, 8.623, 3.109], [6.226, 10.327, 1.097], [4.044, 5.875, 5.078], [4.122, 7.296, 7.311], [6.245, 8.828, 7.277], [6.218, 10.328, 5.132]]}}, "superlattice_before_relaxing": {"cell_A": [[8.323, 0.0, 0.0], [0.0, 11.77, 0.0], [0.0, 0.0, 33.628]], "symbols": ["Zn", "S", "Zn", "S", "Zn", "Te", "Zn", "Te", "Zn", "S", "Zn", "Te", "Zn", "Te", "Zn", "Te", "Zn", "Te", "Zn", "Te", "Zn", "Te", "Zn", "Te", "Zn", "Te", "Zn", "Te", "Zn", "Te", "Zn", "Te", "Zn", "S", "Zn", "S", "Zn", "Te", "Zn", "Te", "Zn", "S", "Zn", "Te", "Zn", "Te", "Zn", "Te", "Zn", "Te", "Zn", "Te", "Zn", "Te", "Zn", "Te", "Zn", "Te", "Zn", "Te", "Zn", "Te", "Zn", "Te", "Al", "As", "Al", "As", "Al", "Sb", "Al", "As", "Al", "As", "Al", "As", "Al", "Sb", "Al", "Sb", "Al", "As", "Al", "As", "Al", "As", "Al", "Sb", "Al", "As", "Al", "Sb", "Al", "Sb", "Al", "Sb", "Al", "As", "Al", "As", "Al", "Sb", "Al", "As", "Al", "As", "Al", "As", "Al", "Sb", "Al", "Sb", "Al", "As", "Al", "As", "Al", "As", "Al", "Sb", "Al", "As", "Al", "Sb", "Al", "Sb", "Al", "Sb"], "positions_A": [[0.01, 0.159, 1.225], [0.041, 1.518, 3.155], [1.935, 2.968, 3.037], [2.01, 4.41, 1.129], [0.025, 0.179, 5.13], [0.034, 1.486, 7.447], [2.042, 3.13, 7.615], [2.025, 4.384, 5.272], [0.138, 5.884, 1.213], [0.029, 7.299, 3.145], [1.926, 8.694, 3.179], [2.029, 10.288, 1.114], [0.019, 6.026, 5.13], [0.018, 7.278, 7.45], [2.048, 8.867, 7.432], [2.023, 10.282, 5.251], [4.169, 11.745, 1.084], [4.133, 1.516, 3.161], [6.403, 2.815, 3.172], [6.278, 4.414, 1.118], [4.136, 0.01, 5.284], [4.129, 1.513, 7.454], [6.273, 3.0, 7.436], [6.298, 4.406, 5.247], [3.984, 5.717, 1.098], [4.143, 7.312, 3.154], [6.409, 8.662, 3.164], [6.307, 10.289, 1.119], [4.147, 5.856, 5.289], [4.141, 7.302, 7.468], [6.274, 8.846, 7.447], [6.293, 10.292, 5.251], [0.01, 0.159, 9.717], [0.041, 1.518, 11.647], [1.935, 2.968, 11.529], [2.01, 4.41, 9.621], [0.025, 0.179, 13.622], [0.034, 1.486, 15.939], [2.042, 3.13, 16.107], [2.025, 4.384, 13.764], [0.138, 5.884, 9.706], [0.029, 7.299, 11.637], [1.926, 8.694, 11.671], [2.029, 10.288, 9.606], [0.019, 6.026, 13.622], [0.018, 7.278, 15.942], [2.048, 8.867, 15.924], [2.023, 10.282, 13.743], [4.169, 11.745, 9.576], [4.133, 1.516, 11.653], [6.403, 2.815, 11.664], [6.278, 4.414, 9.61], [4.136, 0.01, 13.776], [4.129, 1.513, 15.946], [6.273, 3.0, 15.928], [6.298, 4.406, 13.739], [3.984, 5.717, 9.59], [4.143, 7.312, 11.647], [6.409, 8.662, 11.656], [6.307, 10.289, 9.611], [4.147, 5.856, 13.781], [4.141, 7.302, 15.96], [6.274, 8.846, 15.939], [6.293, 10.292, 13.743], [0.116, 0.001, 18.142], [0.036, 1.544, 20.057], [2.091, 2.948, 20.092], [2.096, 4.383, 18.07], [0.002, 0.119, 22.055], [0.024, 1.521, 24.298], [2.167, 3.067, 24.271], [2.1, 4.373, 22.132], [0.007, 5.749, 18.121], [0.039, 7.293, 20.063], [2.097, 8.739, 20.0], [2.107, 10.331, 18.1], [0.124, 5.853, 22.077], [0.044, 7.294, 24.294], [2.081, 8.949, 24.395], [2.1, 10.322, 22.139], [4.053, 0.09, 18.051], [4.129, 1.532, 20.072], [6.237, 2.848, 20.0], [6.225, 4.39, 18.086], [4.152, 0.202, 22.171], [4.118, 1.531, 24.308], [6.136, 2.968, 24.392], [6.23, 4.388, 22.149], [4.154, 5.77, 18.138], [4.124, 7.298, 20.062], [6.229, 8.623, 20.093], [6.226, 10.327, 18.081], [4.044, 5.875, 22.062], [4.122, 7.296, 24.295], [6.245, 8.828, 24.261], [6.218, 10.328, 22.116], [0.116, 0.001, 26.464], [0.036, 1.544, 28.379], [2.091, 2.948, 28.414], [2.096, 4.383, 26.392], [0.002, 0.119, 30.377], [0.024, 1.521, 32.62], [2.167, 3.067, 32.593], [2.1, 4.373, 30.454], [0.007, 5.749, 26.443], [0.039, 7.293, 28.385], [2.097, 8.739, 28.322], [2.107, 10.331, 26.422], [0.124, 5.853, 30.399], [0.044, 7.294, 32.617], [2.081, 8.949, 32.717], [2.1, 10.322, 30.461], [4.053, 0.09, 26.373], [4.129, 1.532, 28.394], [6.237, 2.848, 28.322], [6.225, 4.39, 26.408], [4.152, 0.202, 30.493], [4.118, 1.531, 32.63], [6.136, 2.968, 32.714], [6.23, 4.388, 30.471], [4.154, 5.77, 26.46], [4.124, 7.298, 28.384], [6.229, 8.623, 28.415], [6.226, 10.327, 26.403], [4.044, 5.875, 30.384], [4.122, 7.296, 32.617], [6.245, 8.828, 32.583], [6.218, 10.328, 30.438]]}, "superlattice_after_relaxing": {"cell_A": [[8.323, 0.0, 0.0], [0.0, 11.77, 0.0], [0.0, 0.0, 33.628]], "symbols": ["Zn", "S", "Zn", "S", "Zn", "Te", "Zn", "Te", "Zn", "S", "Zn", "Te", "Zn", "Te", "Zn", "Te", "Zn", "Te", "Zn", "Te", "Zn", "Te", "Zn", "Te", "Zn", "Te", "Zn", "Te", "Zn", "Te", "Zn", "Te", "Zn", "S", "Zn", "S", "Zn", "Te", "Zn", "Te", "Zn", "S", "Zn", "Te", "Zn", "Te", "Zn", "Te", "Zn", "Te", "Zn", "Te", "Zn", "Te", "Zn", "Te", "Zn", "Te", "Zn", "Te", "Zn", "Te", "Zn", "Te", "Al", "As", "Al", "As", "Al", "Sb", "Al", "As", "Al", "As", "Al", "As", "Al", "Sb", "Al", "Sb", "Al", "As", "Al", "As", "Al", "As", "Al", "Sb", "Al", "As", "Al", "Sb", "Al", "Sb", "Al", "Sb", "Al", "As", "Al", "As", "Al", "Sb", "Al", "As", "Al", "As", "Al", "As", "Al", "Sb", "Al", "Sb", "Al", "As", "Al", "As", "Al", "As", "Al", "Sb", "Al", "As", "Al", "Sb", "Al", "Sb", "Al", "Sb"], "positions_A": [[0.019, 0.18, 1.186], [0.037, 1.451, 3.188], [1.944, 2.873, 3.024], [2.039, 4.301, 1.061], [0.025, 0.115, 5.152], [0.037, 1.425, 7.463], [2.045, 3.069, 7.591], [2.021, 4.324, 5.242], [0.158, 5.862, 1.157], [0.025, 7.243, 3.142], [1.932, 8.63, 3.186], [2.065, 10.309, 1.153], [0.02, 5.978, 5.132], [0.024, 7.22, 7.457], [2.052, 8.812, 7.455], [2.024, 10.218, 5.263], [4.164, 11.881, 0.861], [4.143, 1.438, 3.12], [6.402, 2.747, 3.198], [6.266, 4.362, 1.144], [4.139, -0.055, 5.259], [4.13, 1.449, 7.442], [6.274, 2.936, 7.451], [6.301, 4.351, 5.263], [3.972, 5.706, 1.045], [4.138, 7.236, 3.161], [6.391, 8.605, 3.161], [6.275, 10.306, 1.148], [4.145, 5.792, 5.302], [4.14, 7.241, 7.478], [6.274, 8.777, 7.442], [6.296, 10.227, 5.251], [0.012, 0.094, 9.731], [0.041, 1.466, 11.651], [1.938, 2.913, 11.512], [2.017, 4.348, 9.601], [0.024, 0.117, 13.609], [0.011, 1.443, 15.926], [2.057, 3.075, 16.098], [2.018, 4.312, 13.744], [0.14, 5.821, 9.706], [0.034, 7.233, 11.644], [1.93, 8.637, 11.715], [2.036, 10.229, 9.638], [0.019, 5.961, 13.631], [0.026, 7.29, 15.93], [2.059, 8.956, 16.117], [2.02, 10.217, 13.805], [4.174, 11.696, 9.583], [4.134, 1.458, 11.675], [6.401, 2.767, 11.711], [6.282, 4.348, 9.635], [4.145, -0.068, 13.791], [4.147, 1.458, 15.979], [6.264, 3.056, 16.126], [6.306, 4.329, 13.817], [3.989, 5.657, 9.596], [4.141, 7.238, 11.668], [6.406, 8.586, 11.631], [6.306, 10.227, 9.598], [4.148, 5.766, 13.796], [4.139, 7.303, 15.941], [6.263, 8.873, 15.936], [6.303, 10.23, 13.691], [0.099, -0.005, 18.162], [0.033, 1.606, 20.02], [2.086, 3.022, 20.1], [2.082, 4.46, 18.096], [-0.001, 0.179, 22.028], [0.021, 1.573, 24.282], [2.162, 3.121, 24.289], [2.099, 4.423, 22.151], [0.003, 5.799, 18.153], [0.037, 7.353, 20.072], [2.085, 8.794, 20.01], [2.083, 10.337, 18.098], [0.122, 5.897, 22.075], [0.042, 7.35, 24.286], [2.078, 9.006, 24.382], [2.099, 10.387, 22.136], [4.06, 0.008, 18.218], [4.129, 1.599, 20.101], [6.237, 2.921, 19.987], [6.238, 4.467, 18.083], [4.152, 0.268, 22.191], [4.117, 1.592, 24.315], [6.136, 3.023, 24.383], [6.227, 4.439, 22.146], [4.156, 5.807, 18.145], [4.119, 7.356, 20.048], [6.231, 8.672, 20.1], [6.237, 10.309, 18.051], [4.042, 5.926, 22.047], [4.12, 7.355, 24.277], [6.246, 8.888, 24.269], [6.214, 10.387, 22.119], [0.116, 0.061, 26.456], [0.033, 1.592, 28.382], [2.088, 3.003, 28.431], [2.092, 4.441, 26.408], [0.005, 0.167, 30.388], [0.035, 1.556, 32.634], [2.139, 3.126, 32.615], [2.103, 4.439, 30.475], [0.005, 5.812, 26.44], [0.037, 7.355, 28.383], [2.096, 8.793, 28.288], [2.104, 10.39, 26.4], [0.125, 5.908, 30.393], [0.052, 7.292, 32.637], [2.073, 8.909, 32.566], [2.108, 10.388, 30.403], [4.054, 0.142, 26.362], [4.131, 1.591, 28.365], [6.238, 2.903, 28.29], [6.226, 4.449, 26.386], [4.148, 0.275, 30.459], [4.101, 1.607, 32.56], [6.15, 2.942, 32.552], [6.228, 4.467, 30.408], [4.153, 5.826, 26.442], [4.124, 7.359, 28.361], [6.227, 8.688, 28.443], [6.227, 10.382, 26.42], [4.044, 5.949, 30.365], [4.118, 7.296, 32.63], [6.258, 8.813, 32.614], [6.211, 10.377, 30.499]]}, "run_times": ["r²SCAN+rVV10 relaxation of a strained layer in VASP, 2 runs (32 atoms): 1,021 to 2,802 s each on 16 vCPUs (AMD EPYC).", "r²SCAN and HSE06 levels of a strained layer in VASP, 2 runs (32 atoms): 639 to 2,278 s each on 16 vCPUs (AMD EPYC, Intel Xeon).", "r²SCAN levels of a strained layer, without and with spin–orbit coupling, in VASP, 2 runs (32 atoms): 520 to 963 s each on 16 vCPUs (AMD EPYC).", "r²SCAN relaxation of the superlattice in VASP (128 atoms): 4,229 s on 60 vCPUs (AMD EPYC)."]}